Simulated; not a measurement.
{"material": "amorphous Ti₉₂Nb₈ oxide", "family": "optical oxide films and glasses", "design": {"base": "Ti", "second": "Nb", "second_percent": 8, "third": null, "third_percent": 0, "fourth": null, "fourth_percent": 0}, "nominal_atomic_percent": {"Nb": 2.63, "O": 67.11, "Ti": 30.26}, "method": "One cell of this glass, which learned potentials quenched from the melt and DFT then relaxed. One cell's values scatter about the glass's. Springs kept the hot anions from pairing. So fast a quench leaves more disorder than a real glass has, and the composition may really crystallise or unmix. VASP then calculated the cells in r²SCAN+rVV10 at one k-point, without spin. A cell counts as relaxed if no force is over 0.15 eV/Å. A learned potential proposes how the ions follow a strain or a field, and directions in which it slides are pinned. That can leave one cell's modulus a fifth too high. The moduli are Voigt's averages, an upper bound. Neighbours are counted within 1.32 times the cation's usual distance to its three nearest anions, and their means are over the cations. The mean bond length averages each kind of bond's median. The formation energy is from the elements' crystals and molecules, whose runs had their own cutoff and k-meshes, with no correction. The electrons' responses are plain r²SCAN's. The spectrum is of independent electrons on a finer mesh, with the empty bands raised by HSE06's shift. Tauc's line is fitted where α is 30,000 to 200,000 per cm, and no gap is given where it ends well below the cells' lowest transitions. The index is at 633 nm, from ε∞ in a finite field, with that spectrum's dispersion.", "check_against_measurements": {"summary": "Against measurements on dense films and bulk glasses of oxides and oxynitrides, this method's mean error, and its root-mean-square error in a change, were: density 1% low and 5% (45 cases); Young's modulus 18% low and 21% (29 cases); index 1% high and 3% (34 cases); dielectric constant κ 3% low and 37% (76 cases); Tauc gap 13% low and 23% (31 cases, and 1 with no value). Over amorphous materials of all sorts, they were 1% high and 2% for 50 bond lengths, and 1% high and 13% for 53 coordination numbers. No formation energy or thermal conductivity was compared.", "properties": {"density": {"bar": "met", "least_change_taken_as_resolved": "12%"}, "Young's modulus": {"bar": "missed, with an error in a change of 21% (23% among films), against a bar of 11% and 64% for predicting no change", "least_change_taken_as_resolved": "26%"}, "refractive index": {"bar": "missed, with an error in a change of 4.1% among films, against a bar of 3.5% and 19% for predicting no change", "least_change_taken_as_resolved": "7%"}, "dielectric constant κ": {"bar": "missed, with an error in a change of 37% (45% among films), against a bar of 15% and 90% for predicting no change", "least_change_taken_as_resolved": "57%"}, "Tauc gap": {"bar": "missed, with an error in a change of 23%, against a bar of 9% and 39% for predicting no change", "least_change_taken_as_resolved": "26%"}, "mean bond length": {"bar": "missed, with an error in a change of 2.7% among films, against a bar of 2% and 22% for predicting no change", "least_change_taken_as_resolved": "4%"}, "mean coordination number": {"bar": "missed, with an error in a change of 13% (15% among films), against a bar of 10% and 69% for predicting no change", "least_change_taken_as_resolved": "17%"}}}, "atoms_in_the_cell": {"Nb": 2, "O": 67, "Ti": 31}, "density_g_per_cm3": 4.145, "youngs_modulus_gpa": 109.37, "mean_coordination": 5.758, "mean_bond_length_angstrom": 1.946, "formation_energy_ev_per_atom": -3.269, "bulk_modulus_gpa": 107.91, "shear_modulus_gpa": 41.083, "failures": [], "structure_from_the_learned_potential": {"cubic_cell_side_angstrom": 10.298, "positions_angstrom": {"Nb": [[6.895, 10.291, 9.386], [9.636, 1.185, 5.804]], "O": [[1.717, 3.211, 10.218], [5.501, 9.613, 5.32], [0.882, 1.911, 5.105], [7.804, 1.395, 5.252], [0.378, 7.68, 3.989], [6.664, 2.983, 7.291], [9.928, 8.022, 7.646], [4.866, 6.251, 1.177], [4.239, 2.646, 8.187], [6.424, 0.413, 3.099], [7.057, 4.347, 10.066], [5.593, 7.367, 3.86], [1.716, 9.082, 8.492], [8.57, 5.996, 4.57], [1.607, 9.655, 2.094], [2.24, 1.224, 8.105], [9.499, 3.141, 9.112], [3.527, 5.89, 4.308], [7.774, 8.422, 4.178], [4.189, 9.536, 7.708], [1.143, 1.949, 2.301], [8.231, 6.631, 9.744], [3.693, 1.207, 5.889], [6.891, 2.915, 1.812], [2.387, 4.171, 2.098], [1.945, 6.333, 1.014], [3.913, 1.538, 2.602], [1.285, 3.358, 7.489], [9.548, 4.024, 1.289], [2.766, 7.528, 2.876], [7.1, 7.423, 6.692], [4.774, 4.388, 2.85], [0.359, 8.106, 0.019], [9.419, 0.677, 3.597], [9.194, 3.147, 6.328], [0.419, 0.666, 10.152], [8.526, 9.365, 9.789], [2.992, 3.246, 4.726], [6.968, 1.856, 9.574], [9.829, 6.466, 1.817], [8.684, 1.402, 1.369], [7.355, 5.526, 2.278], [9.904, 0.769, 7.719], [0.298, 5.739, 6.217], [3.699, 4.494, 6.6], [0.65, 5.545, 9.279], [3.665, 9.728, 3.766], [5.652, 2.617, 4.691], [8.274, 3.409, 3.818], [5.565, 5.265, 8.258], [4.573, 7.269, 6.335], [4.802, 8.821, 1.8], [8.308, 5.21, 7.532], [6.029, 7.902, 8.97], [2.093, 6.773, 7.505], [0.421, 4.525, 3.759], [10.041, 9.551, 5.645], [9.645, 9.031, 2.075], [4.658, 3.457, 0.321], [7.173, 8.289, 1.415], [3.1, 8.701, 0.096], [3.649, 6.623, 9.307], [3.098, 0.991, 0.359], [5.194, 10.03, 10.004], [6.904, 10.158, 7.578], [6.256, 4.97, 5.339], [2.28, 8.295, 5.547]], "Ti": [[0.802, 2.125, 8.958], [10.19, 9.43, 8.762], [3.441, 5.791, 2.375], [4.532, 4.328, 4.719], [3.403, 10.066, 1.884], [8.299, 3.022, 0.268], [1.008, 7.773, 2.166], [9.43, 9.055, 3.975], [6.984, 6.697, 4.98], [2.975, 2.617, 6.849], [3.878, 6.063, 7.494], [0.847, 4.77, 0.598], [6.099, 4.594, 1.477], [3.191, 10.166, 9.024], [8.814, 7.68, 0.711], [7.742, 1.748, 3.047], [7.149, 6.312, 8.307], [4.818, 7.842, 0.1], [4.717, 0.904, 4.488], [7.305, 3.248, 5.681], [3.686, 7.957, 4.586], [10.001, 4.505, 7.39], [1.833, 7.239, 9.334], [9.018, 5.014, 3.113], [0.731, 7.501, 6.227], [1.453, 3.109, 3.734], [3.304, 2.655, 1.159], [5.74, 3.389, 8.815], [6.341, 8.838, 2.901], [5.671, 8.861, 6.923], [0.116, 0.594, 1.712]]}}, "structure_relaxed_by_dft": {"cubic_cell_side_angstrom": 10.318, "positions_angstrom": {"Nb": [[6.944, 10.308, 9.645], [9.668, 1.198, 5.78]], "O": [[1.757, 3.171, 10.22], [5.706, 9.837, 5.477], [0.889, 1.92, 5.086], [7.829, 1.458, 5.242], [0.364, 7.719, 3.967], [6.697, 2.959, 7.331], [9.976, 8.012, 7.643], [4.843, 6.247, 1.193], [4.241, 2.695, 8.176], [6.439, 0.444, 3.084], [7.064, 4.38, 10.096], [5.584, 7.474, 3.896], [1.727, 9.086, 8.496], [8.593, 6.045, 4.612], [1.606, 9.678, 2.156], [2.282, 1.237, 8.156], [9.532, 3.138, 9.181], [3.545, 5.896, 4.264], [7.779, 8.412, 4.05], [4.205, 9.573, 7.718], [1.12, 1.959, 2.288], [8.235, 6.666, 9.746], [3.629, 1.21, 5.887], [6.925, 2.959, 1.85], [2.392, 4.131, 2.087], [1.894, 6.272, 1.0], [3.861, 1.505, 2.669], [1.276, 3.349, 7.494], [9.564, 4.072, 1.298], [2.737, 7.528, 2.832], [7.122, 7.447, 6.697], [4.77, 4.371, 2.845], [0.378, 8.083, 0.033], [9.436, 0.698, 3.615], [9.238, 3.133, 6.374], [0.463, 0.654, 10.169], [8.645, 9.372, 9.778], [2.976, 3.29, 4.727], [6.948, 1.867, 9.677], [9.768, 6.55, 1.852], [8.691, 1.415, 1.369], [7.333, 5.575, 2.324], [9.986, 0.772, 7.715], [0.309, 5.731, 6.228], [3.71, 4.531, 6.58], [0.631, 5.511, 9.234], [3.847, 9.654, 3.817], [5.656, 2.64, 4.734], [8.301, 3.463, 3.839], [5.58, 5.231, 8.251], [4.585, 7.321, 6.327], [4.782, 8.808, 1.768], [8.305, 5.175, 7.507], [5.957, 7.785, 8.95], [2.109, 6.79, 7.501], [0.427, 4.562, 3.734], [9.987, 9.564, 5.649], [9.649, 9.092, 2.046], [4.68, 3.418, 0.343], [7.138, 8.532, 1.253], [3.06, 8.662, 0.092], [3.62, 6.57, 9.321], [3.151, 0.935, 0.392], [5.182, 9.95, 9.983], [6.929, 10.14, 7.841], [6.274, 5.004, 5.34], [2.26, 8.295, 5.531]], "Ti": [[0.807, 2.091, 8.947], [10.226, 9.454, 8.722], [3.405, 5.773, 2.344], [4.583, 4.274, 4.707], [3.393, 10.05, 1.94], [8.307, 3.049, 0.282], [0.984, 7.781, 2.123], [9.435, 9.08, 3.957], [6.982, 6.738, 4.987], [2.967, 2.658, 6.851], [3.89, 6.096, 7.487], [0.853, 4.686, 0.542], [6.108, 4.615, 1.492], [3.191, 10.157, 9.05], [8.809, 7.745, 0.685], [7.772, 1.795, 3.099], [7.151, 6.296, 8.318], [4.776, 7.822, 0.066], [4.752, 0.891, 4.573], [7.388, 3.316, 5.757], [3.667, 7.854, 4.561], [10.043, 4.556, 7.447], [1.816, 7.218, 9.336], [9.04, 5.092, 3.136], [0.734, 7.508, 6.2], [1.456, 3.132, 3.715], [3.332, 2.61, 1.183], [5.744, 3.381, 8.838], [6.314, 8.917, 2.861], [5.731, 8.922, 6.998], [0.104, 0.599, 1.691]]}}, "run_times": ["melt and quench on the learned potential PET-MAD-S 1.6, 6 runs (100 to 101 atoms): 7,692 to 8,752 s each on 4 vCPUs (AMD EPYC).", "r²SCAN+rVV10 relaxation in VASP, 6 runs (100 to 101 atoms): 389 to 8,780 s each on 16 vCPUs (AMD EPYC, Intel Xeon).", "r²SCAN response to a field in VASP, 4 runs (100 to 101 atoms): 1,109 to 1,832 s each on 16 vCPUs (AMD EPYC, Intel Xeon).", "r²SCAN+rVV10 force constants in VASP, 4 runs (100 to 101 atoms): 768 to 2,057 s each on 16 vCPUs (AMD EPYC, Intel Xeon).", "r²SCAN+rVV10 elastic constants in VASP, 6 runs (100 to 101 atoms): 2,105 to 4,364 s each on 16 vCPUs (AMD EPYC, Intel Xeon).", "HSE06 levels in VASP, 4 runs (100 to 101 atoms): 173 to 356 s each on 16 vCPUs (AMD EPYC, Intel Xeon).", "r²SCAN optical spectrum in VASP, 4 runs (100 to 101 atoms): 622 to 1,093 s each on 16 vCPUs (AMD EPYC, Intel Xeon)."]}